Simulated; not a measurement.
{"formula": "VCrGeC", "space_group": "P-3m1", "property": "plasma frequency and Fermi velocity", "method": {"name": "r²SCAN", "program": "The DFT code and BoltzTraP2 26.3.1", "known_error": "In our tests on 28 metals, its plasma frequencies missed the measured ones by 13% in the median and were mostly too high, most of all in the magnets Fe and FeSn, at 1.7 and 2.6 times the measured."}, "notes": ["BoltzTraP2 interpolated the bands from 843 irreducible k-points. The sums over the Fermi surface are at 300 K, without spin–orbit coupling. The plasma frequency is Drude's, unscreened. All electrons are taken to have one mean free path λ, which isn't calculated. Correlations that make electrons heavier are left out.", "These are the figures of the magnetic order that is given, and can change much with that order.", "The remaining notes are on the crystal's structure and ground state.", "r²SCAN puts the magnetic metals Cr, Fe and Co too low in energy beside many of their compounds, so one that has been made can seem unstable, most of all where that element is among its competing phases.", "r²SCAN can give a metal moments that are too large, or that the real one lacks, and can choose the wrong order."], "structure": {"cell": {"a": 2.999, "c": 12.213}, "sites": [["V", "2d", "1/3", "2/3", 0.0876], ["Cr", "2d", "1/3", "2/3", 0.4155], ["Ge", "2d", "1/3", "2/3", 0.7507], ["C", "1a", 0, 0, 0], ["C", "1b", 0, 0, 0.5]], "relaxed_in": "r²SCAN", "starting_structure": "a calculated one from the Materials Project"}, "values": {"plasma_frequency_eV": 3.15, "rms_fermi_velocity_1e5_m_per_s": 3.07, "resistivity_times_mean_free_path_1e-16_ohm_m2": 17.7, "lowest_plasma_frequency_eV": 1.87, "highest_plasma_frequency_eV": 3.63, "resistivity_times_mean_free_path_along_best_axis_1e-16_ohm_m2": 13.2, "resistivity_times_mean_free_path_along_worst_axis_1e-16_ohm_m2": 54.0}, "ground_state": {"method": "r²SCAN", "program": "dft", "energy_above_hull_meV_per_atom": 18, "magnetic_order": "antiferromagnetic"}, "notes_on_the_results": {"notes": ["The plasma frequency is 3.63 eV in the ab plane and 1.87 along c, with a root mean square of 3.15. On their own k-mesh, these sums have 0.48 states per eV and atom at the Fermi level.", "The resistivity times λ is 13.2 × 10⁻¹⁶ Ω m² in the ab plane and 54.0 along c, with a harmonic mean of 17.7."]}, "run_times": {"this_property": ["r²SCAN single point with band energies, 8 runs (16 atoms, 578 k-points, spin-polarised): from 22 s (bands at 60 k-points) to 65 s (bands at 422 k-points) on 16 vCPUs (AMD EPYC), summing to 6.0 min.", "BoltzTraP2, band interpolation and Boltzmann transport, 4 runs (16 atoms, 22 bands): from 6 s (122 irreducible k-points) to 9 s (368 irreducible k-points) on 4 vCPUs (AMD EPYC), summing to 31 s.", "Together these used 98 vCPU-minutes."]}}